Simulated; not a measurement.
{"formula": "Al2SeO6", "space_group": "Pnnm", "property": "Seebeck coefficient against doping and temperature", "of": {"carriers": "electrons"}, "method": {"name": "Boltzmann equation at a constant relaxation time, on r²SCAN's bands with spin–orbit coupling", "program": "The DFT code and BoltzTraP2 26.3.1", "known_error": "In our only tests with gaps over 1 eV in r²SCAN, on three oxides and TiCoSb, whose gaps reach 2.2 eV, it fell short of all 14 measured coefficients, typically by a third."}, "notes": ["BoltzTraP2 interpolated the bands from 98 k-points that symmetry leaves distinct, and misses further points near the edges by about 2 meV.", "Each mass is that of one parabolic band with as many electrons and the same conductivity or Seebeck coefficient.", "The values without an axis are for grains of all orientations side by side.", "While one sign of carrier conducts, the coefficient depends on how the relaxation time changes with energy, and not on its length. The second set of values has scattering in proportion to the density of states, which in doped crystals missed measurements by more, nearly always falling short, and sometimes had the wrong sign.", "Doping only moves the Fermi level in the static crystal's bands, which is crude at 10²¹ per cm³. Phonon drag and polarons are left out, and whether the crystal can be so doped or so heated isn't calculated.", "The remaining notes are on the crystal's structure and ground state.", "The gap in r²SCAN is typically 20 to 30% too narrow, by our tests."], "structure": {"cell": {"a": 4.474, "b": 4.775, "c": 7.928}, "sites": [["Al", "4e", 0, 0, 0.1912], ["Se", "2c", 0, 0.5, 0], ["O", "4g", 0.1995, 0.1852, 0], ["O", "8h", 0.2257, 0.6632, 0.163]], "relaxed_in": "r²SCAN", "starting_structure": "a calculated one from the Alexandria database"}, "values": {"net_doping_per_cm3": [1e+18, 1e+19, 1e+20, 1e+21], "seebeck_coefficient_microvolt_per_K": {"300 K": [-451, -257, -97, -80], "600 K": [-585, -390, -217, -126], "900 K": [-696, -499, -310, -162]}, "seebeck_coefficient_with_scattering_by_density_of_states_microvolt_per_K": {"300 K": [-394, -204, -44, 58], "600 K": [-494, -297, -112, 36], "900 K": [-578, -380, -186, -15]}, "seebeck_coefficient_by_axis_microvolt_per_K": {"a": {"300 K": [-449, -256, -100, -72], "600 K": [-586, -390, -218, -124], "900 K": [-697, -500, -312, -163]}, "b": {"300 K": [-453, -258, -90, -75], "600 K": [-573, -377, -202, -120], "900 K": [-685, -488, -300, -159]}, "c": {"300 K": [-449, -256, -104, -88], "600 K": [-598, -403, -233, -132], "900 K": [-707, -510, -321, -164]}}, "conductivity_over_relaxation_time_1e18_per_ohm_m_s": {"300 K": [0.038, 0.38, 3.4, 15], "600 K": [0.026, 0.26, 2.3, 13], "900 K": [0.015, 0.15, 1.4, 9.8]}, "conductivity_over_relaxation_time_by_axis_1e18_per_ohm_m_s": {"a": {"300 K": [0.027, 0.26, 2.3, 10], "600 K": [0.018, 0.18, 1.6, 8.8], "900 K": [0.01, 0.1, 0.98, 6.8]}, "b": {"300 K": [0.05, 0.5, 4.4, 15], "600 K": [0.033, 0.33, 2.8, 13], "900 K": [0.018, 0.18, 1.6, 11]}, "c": {"300 K": [0.039, 0.38, 3.4, 19], "600 K": [0.028, 0.28, 2.5, 16], "900 K": [0.017, 0.17, 1.6, 12]}}, "fermi_level_above_the_conduction_band_bottom_eV": {"300 K": [-0.07, 0.0, 0.1, 0.24], "600 K": [-0.21, -0.09, 0.04, 0.2], "900 K": [-0.42, -0.24, -0.06, 0.15]}, "conductivity_mass_in_electron_masses": {"300 K": [0.73, 0.74, 0.84, 1.9], "600 K": [1.1, 1.1, 1.2, 2.2], "900 K": [1.9, 1.9, 2.0, 2.9]}, "seebeck_mass_in_electron_masses": {"300 K": [0.72, 0.72, 0.74, 2.8], "600 K": [1.0, 1.0, 1.2, 2.4], "900 K": [1.6, 1.6, 1.7, 2.3]}, "highest_power_factor_over_relaxation_time_1e10_W_per_m_K2_s": {"300 K": 9.5, "600 K": 20, "900 K": 26}, "doping_at_that_power_factor_per_cm3": {"300 K": 1e+21, "600 K": 1e+21, "900 K": 1e+21}, "seebeck_coefficient_at_that_power_factor_microvolt_per_K": {"300 K": -80, "600 K": -126, "900 K": -162}, "with_a_coefficient_of_at_least_100_microvolt_per_K": {"highest_power_factor_over_relaxation_time_1e10_W_per_m_K2_s": {"300 K": 3.4}, "doping_at_that_power_factor_per_cm3": {"300 K": 5e+19}, "seebeck_coefficient_at_that_power_factor_microvolt_per_K": {"300 K": -141}}, "gap_of_these_bands_eV": 3.47}, "ground_state": {"method": "r²SCAN", "program": "dft", "energy_above_hull_meV_per_atom": 38, "magnetic_order": "none"}, "notes_on_the_results": {"notes": ["The bands have a gap of 3.47 eV, against a gap of 3.47 eV without spin–orbit coupling.", "Within 0.3 eV of their bottom, the conduction bands have minima at Γ (one valley) and at a point near k = (0, 0.11, 0) (2 valleys, 0.21 eV higher). Here k is in the reciprocal axes of the conventional cell. Valleys with a barrier of under 15 meV between them count as one.", "The highest power factor is sought among the dopings of 10¹⁷ to 10²¹ per cm³ that give the coefficient the carriers' own sign, and leave the Fermi level within 0.5 eV of the gap. At 300, 600 and 900 K it is still rising at one of those limits. At 300 K its coefficient is under 100 μV/K in size, so the carriers' own conduction of heat would leave a poor thermoelectric."]}, "run_times": {"this_property": ["r²SCAN+SOC single point with band energies, 3 runs (18 atoms, 75 k-points): from 8 s (bands at 4 k-points) to 19 s (bands at 66 k-points) on 16 vCPUs (AMD EPYC), summing to 43 s.", "BoltzTraP2, band interpolation and Boltzmann transport (18 atoms, 10 bands, 98 irreducible k-points): 5 s on 4 vCPUs (AMD EPYC).", "BoltzTraP2, band interpolation and search for valleys (18 atoms, 10 bands, 98 irreducible k-points): 2 s on 4 vCPUs (AMD EPYC).", "Together these used 12 vCPU-minutes."]}}